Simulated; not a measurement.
{"formula": "CsTl3Br6", "space_group": "P2_1/c", "property": "electric field gradients and quadrupole couplings", "method": {"name": "r²SCAN+rVV10", "program": "dft", "known_error": "In our tests on 74 crystals, 83 quadrupole couplings of various elements lay typically 10% from the measured ones, and within 25% four times in five, though small ones can be far off."}, "notes": ["The gradients are for atoms at rest. Vzz is the tensor's principal value of largest size. A coupling is the size of eQVzz/h, for the isotope's tabulated quadrupole moment Q (Stone, IAEA, INDC(NDS)-0833, 2021). A site's number counts its element's sites in the structure's order.", "Spin–orbit coupling is left out, which can move the gradients at and beside Tl. In our tests it moved some heavy elements' by next to nothing, and Bi's in Bi₂Se₃ by over half.", "We haven't compared a gradient at Tl1 and Tl2 with measurement, so the known error doesn't cover it.", "The remaining notes are on the crystal's structure and ground state.", "The gap of a halide in r²SCAN+rVV10 is typically 25 to 35% too narrow, by our tests."], "caution": "Some of these results are doubtful; see the notes after them.", "values": {"sites": {"Cs": {"Vzz_1e21_V_per_m2": -6.68, "asymmetry": 0.88, "isotope": "133Cs", "quadrupole_coupling_size_MHz": 0.554, "highest_NQR_line_MHz": 0.109}, "Tl1": {"Vzz_1e21_V_per_m2": -4.75, "asymmetry": 0.36}, "Tl2": {"Vzz_1e21_V_per_m2": 2.98, "asymmetry": 0.73}, "Br1": {"Vzz_1e21_V_per_m2": 26.2, "asymmetry": 0.46, "Vzz_axis": "towards a neighbouring Tl", "isotope": "79Br", "quadrupole_coupling_size_MHz": 195, "highest_NQR_line_MHz": 101}, "Br2": {"Vzz_1e21_V_per_m2": 21.6, "asymmetry": 0.22, "Vzz_axis": "towards a neighbouring Tl", "isotope": "79Br", "quadrupole_coupling_size_MHz": 162, "highest_NQR_line_MHz": 81.4}, "Br3": {"Vzz_1e21_V_per_m2": 28.4, "asymmetry": 0.26, "Vzz_axis": "towards a neighbouring Tl", "isotope": "79Br", "quadrupole_coupling_size_MHz": 212, "highest_NQR_line_MHz": 107}}}, "structure": {"cell": {"a": 7.538, "b": 9.028, "c": 13.927, "beta": 129.81}, "sites": [["Cs", "2a", 0, 0, 0], ["Tl", "2d", 0.5, 0, 0.5], ["Tl", "4e", 0.2767, 0.0743, 0.7369], ["Br", "4e", 0.1103, 0.1095, 0.2786], ["Br", "4e", 0.2236, 0.6507, 0.0344], ["Br", "4e", 0.4876, 0.2551, 0.1166]], "relaxed_in": "r²SCAN+rVV10", "starting_structure": "a calculated one from the Alexandria database"}, "ground_state": {"method": "r²SCAN+rVV10", "program": "dft", "energy_above_hull_meV_per_atom": 47, "magnetic_order": "none"}, "notes_on_the_results": {"notes": ["By Löwdin's projections, Br1's p orbital along the axis of Vzz holds 1.61 electrons, and the two across it 1.85 each on average; Br2's p orbital along the axis of Vzz holds 1.64 electrons, and the two across it 1.84 each on average; Br3's p orbital along the axis of Vzz holds 1.61 electrons, and the two across it 1.87 each on average. These counts move charge from anions to cations, so they compare only between sites with like neighbours, and to about 0.03 electron. In our tests such counts followed large changes of a gradient, but not always those of about 10%.", "Where the asymmetry is near 1, Vzz's sign and axis say little.", "The remaining notes are on the crystal's structure and ground state.", "The crystal's relaxation moved far from the starting structure."]}, "run_times": {"this_property": ["r²SCAN+rVV10 single point with electric field gradients (20 atoms, 60 k-points): 9 s on 16 vCPUs (AMD EPYC).", "r²SCAN+rVV10 single point (20 atoms, 60 k-points): 12 s on 16 vCPUs (AMD EPYC).", "Together these used 5.6 vCPU-minutes."]}}